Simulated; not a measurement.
{"material": "amorphous SiO₂/largely crystalline HfO₂ with an oxide layer of 50% Ra and 50% Th", "family": "dipole layers between amorphous silica and largely crystalline hafnia", "design": {"dopant": "Ra", "codopant": "Th", "share": 50}, "added_cations_1e14_per_cm2": {"Ra": 3.63, "Th": 3.63}, "method": "Learned potentials made this structure. NEP89 quenched the two films, and PET-MAD relaxed them, and then, with every mass set to 25 u, melted the middle of the stack at 5000 K, held it at 3200 K for 4.5 ps, cooled it to 1400 K in 9 ps and then to 100 K, and relaxed it. r²SCAN at 500 eV (PAW, Γ point, dipole correction) then relaxed it for up to 12 steps, towards 0.12 eV/Å. Atoms tagged 0 stayed where the potentials put them, and those tagged 2 moved as one body. The undoped stacks' and crystalline oxides' values were calculated beforehand in the DFT code, with the same PAW files. A threshold shift is the vacuum step of a blank, which is the same stack with a layer of HfO₂, less this stack's.", "check_against_measurements": "This method missed its check: for six elements, differences between mean shifts were 0.32 V off, where 0.25 was allowed and predicting no change gives 0.44. That supports a large change's direction, and not its size. The other quantities are unchecked. No measured shift was compared for Ra. No measured shift was compared for Th.", "limits": "There is no silicon channel, gate metal or fixed charge, and the layer was put at the interface by hand. The potentials have no explicit long-range electrostatics. PET-MAD's energies favour large dipoles more than r²SCAN's do, so it probably exaggerates differences between layers. The slab's free faces can set its gap. The melt's height is fixed by an assumed volume for each oxide, which the added thickness mostly repeats.", "note": "This is one small glass. Its step scatters from glass to glass by 0.6 to 1.2 V, depending on the layer, so only the mean of many is a prediction. A state's shares are as the DFT code divides it among the atoms, and another division would give other shares.", "zero_of_the_shifts": "The blank only adds HfO₂ to HfO₂, which should shift nothing, yet its vacuum step lies 0.26 ± 0.05 V from that of the stack with no layer, for an unknown cause. So the zero of these shifts is unsure by about that much, and those from the blank were mostly more negative than the measured ones.", "threshold_shift_of_all_cells_V": {"mean": -0.759, "standard_error": 0.076, "cells": 128, "mean_from_the_stack_with_no_layer": -0.494}, "r2SCAN": {"vacuum_step_hafnia_less_silica_eV": -1.979, "slab_gap_eV": 3.212, "highest_filled_state_shares": {"O": 0.95, "Si": 0.05, "Hf": 0.0, "Ra": 0.0, "Th": 0.0}, "lowest_empty_state_shares": {"O": 0.43, "Si": 0.0, "Hf": 0.55, "Ra": 0.0, "Th": 0.01}, "threshold_shift_V": 0.083, "largest_force_left_eV_per_angstrom": 0.076, "dopants": {"Ra": {"effective_coordination_number": 6.66, "oxygen_bond_angstrom": 2.891, "share_of_its_oxygens_on_Si": 0.54, "share_of_its_oxygens_on_Hf": 0.46}, "Th": {"effective_coordination_number": 5.63, "oxygen_bond_angstrom": 2.327, "share_of_its_oxygens_on_Si": 0.35, "share_of_its_oxygens_on_Hf": 0.7}}, "Si_O_Si_bridges": 42, "oxygens_on_one_Si": 12, "O_O_bonds": 0}, "structure_from_the_learned_potentials": {"cell_angstrom": [10.5, 10.5, 30.0], "elements": "O O O O Si Si O Si Si Si Si O O Si O O O O Si O O O Si O O O Si Si O Si Si Si Si O O O O Si O O O Si O Si O O O O Si O O O O O O Si Si O Si O O O O O Si O O O O Si O O Hf O O O O O O O O O O O O O O Hf O Hf O Hf O O Hf O O O O O Hf Hf O Hf O O O O O Hf O Hf Hf Hf O Hf O Hf O Hf O O O O O O Hf Hf Hf O Hf O O O Hf Hf Hf O O O O Hf Hf O Ra O Th Th O O Th O Ra O Ra O O O O Ra O O Th O", "tags": "11100110101111110100100100100100010101110111101110000011010011101010010111211112112221122211221212112121222222211222121212121112221211212112111211111111111111111111", "positions_angstrom": [[9.746, 2.87, 12.653], [1.046, 6.829, 10.292], [1.041, 4.463, 11.252], [1.158, 9.436, 7.309], [10.282, 9.322, 8.115], [7.234, 4.651, 11.364], [3.437, 3.187, 11.021], [3.871, 9.848, 6.623], [0.327, 2.921, 11.409], [7.702, 5.45, 6.574], [3.971, 0.192, 9.485], [7.205, 9.541, 12.287], [4.209, 5.93, 10.988], [8.251, 5.192, 14.329], [5.467, 8.047, 11.206], [1.513, 2.019, 12.224], [6.388, 6.367, 6.375], [9.272, 1.014, 14.532], [8.786, 3.986, 8.967], [4.925, 8.612, 6.453], [10.121, 4.952, 9.067], [4.45, 1.598, 8.944], [5.206, 7.167, 7.136], [9.385, 0.358, 11.987], [5.641, 7.363, 8.701], [8.546, 9.056, 5.535], [4.503, 4.315, 10.72], [4.771, 2.083, 7.431], [7.656, 3.997, 5.84], [0.992, 5.266, 9.791], [1.164, 9.407, 5.697], [3.706, 4.853, 8.031], [9.131, 0.048, 5.938], [4.891, 4.572, 9.158], [3.899, 6.18, 7.095], [8.003, 3.7, 10.359], [9.299, 10.493, 7.567], [8.894, 1.545, 13.055], [7.822, 9.354, 10.054], [5.769, 3.92, 11.683], [9.624, 7.906, 7.654], [3.661, 4.279, 16.017], [1.6, 8.645, 12.1], [8.69, 9.513, 11.465], [5.352, 10.303, 10.22], [0.422, 7.996, 5.289], [2.909, 0.52, 10.646], [6.858, 6.02, 10.614], [5.487, 6.764, 10.23], [3.931, 3.467, 7.199], [6.352, 2.299, 7.299], [4.395, 0.877, 6.388], [0.125, 0.099, 5.231], [2.744, 9.601, 5.438], [6.256, 1.117, 15.589], [3.016, 1.75, 11.71], [9.46, 7.758, 6.019], [3.834, 4.264, 14.394], [7.792, 2.586, 6.645], [8.871, 6.288, 5.798], [7.429, 3.977, 15.175], [7.553, 5.221, 17.923], [7.895, 4.956, 12.766], [8.246, 1.367, 5.656], [6.391, 9.323, 10.856], [8.867, 2.793, 7.856], [10.332, 2.512, 10.003], [2.251, 5.004, 8.73], [7.91, 5.144, 8.18], [0.584, 8.268, 10.937], [3.472, 9.816, 8.211], [0.183, 9.294, 9.703], [6.318, 5.35, 16.484], [5.543, 4.537, 19.823], [1.486, 9.497, 24.766], [0.461, 2.369, 20.957], [3.192, 6.152, 21.152], [1.99, 4.255, 19.577], [4.154, 1.714, 18.91], [6.729, 5.998, 24.769], [3.217, 9.296, 21.166], [7.266, 6.379, 14.937], [1.801, 7.746, 22.949], [9.544, 9.502, 24.716], [9.541, 6.006, 24.723], [6.784, 10.396, 18.222], [1.816, 0.472, 19.67], [5.582, 0.749, 24.337], [4.331, 4.256, 22.756], [8.173, 6.002, 23.247], [8.362, 9.723, 21.124], [5.179, 8.268, 20.756], [4.331, 0.749, 22.751], [7.057, 4.251, 22.953], [7.513, 4.087, 19.66], [7.056, 0.75, 22.953], [3.235, 2.516, 21.213], [4.287, 6.009, 24.714], [7.139, 2.36, 18.571], [1.946, 7.58, 17.602], [5.585, 4.25, 24.341], [7.4, 8.476, 17.921], [7.055, 7.75, 22.955], [3.682, 0.699, 20.568], [1.804, 0.749, 22.949], [9.583, 0.75, 22.763], [9.543, 2.5, 24.718], [6.73, 9.5, 24.769], [1.802, 4.253, 22.943], [2.919, 9.498, 23.233], [4.288, 9.501, 24.706], [10.412, 0.468, 20.74], [4.926, 1.055, 17.158], [0.339, 0.748, 24.344], [9.582, 4.253, 22.764], [5.581, 7.75, 24.341], [4.207, 7.846, 19.147], [0.339, 4.249, 24.344], [6.029, 7.398, 16.947], [0.336, 7.747, 24.347], [0.268, 8.98, 20.672], [1.485, 5.995, 24.767], [3.493, 7.979, 14.962], [1.486, 2.502, 24.76], [5.553, 10.257, 20.559], [6.931, 7.889, 19.917], [7.339, 0.807, 20.024], [2.922, 6.0, 23.236], [8.171, 9.5, 23.245], [4.288, 2.501, 24.705], [0.147, 4.301, 20.771], [6.73, 2.5, 24.765], [0.276, 6.357, 20.453], [3.132, 1.451, 16.41], [8.173, 2.5, 23.243], [3.795, 4.351, 20.585], [2.92, 2.502, 23.231], [7.843, 2.5, 21.075], [9.577, 4.026, 19.193], [9.584, 7.747, 22.763], [4.216, 5.715, 16.615], [3.805, 7.784, 16.901], [9.038, 7.659, 20.574], [4.331, 7.749, 22.753], [2.148, 6.301, 13.307], [9.784, 5.431, 14.63], [8.512, 1.081, 16.763], [5.619, 2.662, 14.034], [4.482, 9.674, 16.916], [5.051, 3.431, 16.446], [1.922, 7.763, 19.879], [2.199, 4.045, 16.616], [10.355, 5.758, 17.126], [8.299, 9.385, 16.365], [6.093, 8.894, 14.54], [8.268, 5.791, 21.074], [9.164, 7.773, 18.577], [0.169, 1.588, 16.864], [9.233, 0.706, 19.174], [1.558, 0.124, 14.494], [7.311, 1.846, 12.949], [3.981, 1.397, 12.959], [1.782, 2.269, 18.126], [9.585, 8.195, 11.701]]}, "structure_after_r2SCAN": {"cell_angstrom": [10.5, 10.5, 30.0], "elements": "O O O O Si Si O Si Si Si Si O O Si O O O O Si O O O Si O O O Si Si O Si Si Si Si O O O O Si O O O Si O Si O O O O Si O O O O O O Si Si O Si O O O O O Si O O O O Si O O Hf O O O O O O O O O O O O O O Hf O Hf O Hf O O Hf O O O O O Hf Hf O Hf O O O O O Hf O Hf Hf Hf O Hf O Hf O Hf O O O O O O Hf Hf Hf O Hf O O O Hf Hf Hf O O O O Hf Hf O Ra O Th Th O O Th O Ra O Ra O O O O Ra O O Th O", "tags": "11100110101111110100100100100100010101110111101110000011010011101010010111211112112221122211221212112121222222211222121212121112221211212112111211111111111111111111", "positions_angstrom": [[9.651, 2.956, 12.614], [1.023, 6.884, 10.269], [0.975, 4.521, 11.203], [1.158, 9.436, 7.309], [10.282, 9.322, 8.115], [7.184, 4.721, 11.34], [3.405, 3.233, 11.014], [3.871, 9.848, 6.623], [0.202, 3.024, 11.355], [7.702, 5.45, 6.574], [3.921, 0.214, 9.484], [7.185, 9.589, 12.306], [4.153, 5.996, 10.946], [8.124, 5.242, 14.274], [5.446, 8.102, 11.221], [1.37, 2.062, 12.057], [6.388, 6.367, 6.375], [9.107, 1.086, 14.456], [8.786, 3.986, 8.967], [4.925, 8.612, 6.453], [10.101, 5.037, 9.004], [4.45, 1.598, 8.944], [5.206, 7.167, 7.136], [9.335, 0.446, 11.926], [5.641, 7.363, 8.701], [8.546, 9.056, 5.535], [4.456, 4.384, 10.73], [4.771, 2.083, 7.431], [7.656, 3.997, 5.84], [0.965, 5.334, 9.74], [1.164, 9.407, 5.697], [3.706, 4.853, 8.031], [9.131, 0.048, 5.938], [4.875, 4.566, 9.167], [3.899, 6.18, 7.095], [7.853, 3.753, 10.296], [9.299, 10.493, 7.567], [8.78, 1.625, 12.974], [7.754, 9.448, 10.042], [5.708, 4.044, 11.738], [9.624, 7.906, 7.654], [3.485, 4.276, 15.824], [1.537, 8.688, 12.102], [8.643, 9.581, 11.446], [5.24, 10.363, 10.347], [0.422, 7.996, 5.289], [2.777, 0.585, 10.544], [6.819, 6.1, 10.612], [5.447, 6.826, 10.24], [3.931, 3.467, 7.199], [6.352, 2.299, 7.299], [4.395, 0.877, 6.388], [0.125, 0.099, 5.231], [2.744, 9.601, 5.438], [6.139, 1.082, 15.522], [2.896, 1.796, 11.628], [9.46, 7.758, 6.019], [3.643, 4.225, 14.208], [7.792, 2.586, 6.645], [8.871, 6.288, 5.798], [7.25, 3.997, 15.006], [7.304, 5.15, 17.83], [7.957, 5.089, 12.672], [8.246, 1.367, 5.656], [6.35, 9.396, 10.882], [8.867, 2.793, 7.856], [10.087, 2.722, 9.956], [2.251, 5.004, 8.73], [7.91, 5.144, 8.18], [0.55, 8.316, 10.92], [3.472, 9.816, 8.211], [0.166, 9.348, 9.694], [6.112, 5.336, 16.351], [5.239, 4.484, 19.726], [1.202, 9.428, 24.691], [0.21, 2.307, 21.062], [2.864, 6.048, 21.088], [1.715, 4.128, 19.461], [3.889, 1.632, 18.814], [6.444, 5.929, 24.693], [2.954, 9.241, 21.098], [7.095, 6.399, 14.851], [1.516, 7.677, 22.874], [9.259, 9.432, 24.641], [9.256, 5.936, 24.648], [6.622, 10.324, 18.141], [1.552, 0.456, 19.594], [5.297, 0.68, 24.262], [4.046, 4.187, 22.681], [7.888, 5.933, 23.171], [8.066, 9.655, 21.052], [4.938, 8.229, 20.682], [4.046, 0.68, 22.676], [6.772, 4.182, 22.878], [7.209, 4.006, 19.546], [6.771, 0.681, 22.877], [2.998, 2.45, 21.15], [4.002, 5.94, 24.639], [6.777, 2.28, 18.489], [1.717, 7.528, 17.616], [5.3, 4.181, 24.265], [7.161, 8.398, 17.815], [6.77, 7.681, 22.88], [3.405, 0.643, 20.483], [1.519, 0.68, 22.874], [9.298, 0.681, 22.687], [9.258, 2.431, 24.642], [6.445, 9.431, 24.693], [1.517, 4.183, 22.868], [2.634, 9.429, 23.157], [4.003, 9.432, 24.63], [10.182, 0.434, 20.654], [4.879, 0.978, 17.138], [0.054, 0.679, 24.268], [9.298, 4.183, 22.688], [5.296, 7.68, 24.266], [3.949, 7.756, 19.118], [0.054, 4.18, 24.269], [5.784, 7.338, 16.86], [0.052, 7.678, 24.272], [0.003, 8.936, 20.643], [1.2, 5.926, 24.692], [3.066, 8.089, 14.994], [1.201, 2.433, 24.685], [5.279, 10.215, 20.44], [6.668, 7.855, 19.814], [7.094, 0.738, 19.947], [2.637, 5.931, 23.16], [7.886, 9.431, 23.17], [4.004, 2.432, 24.63], [-0.089, 4.191, 20.68], [6.445, 2.431, 24.689], [-0.022, 6.268, 20.346], [3.113, 1.39, 16.263], [7.888, 2.431, 23.168], [3.502, 4.274, 20.496], [2.636, 2.432, 23.155], [7.52, 2.44, 20.999], [9.276, 3.888, 19.166], [9.299, 7.678, 22.687], [3.986, 5.744, 16.379], [3.556, 7.767, 16.852], [8.749, 7.598, 20.491], [4.046, 7.679, 22.678], [1.698, 6.225, 13.368], [9.638, 5.484, 14.676], [8.401, 0.937, 16.635], [5.477, 2.614, 13.956], [4.366, 9.617, 16.939], [4.881, 3.476, 16.3], [1.642, 7.695, 19.842], [2.035, 3.989, 16.441], [10.182, 5.663, 17.226], [8.067, 9.296, 16.257], [5.833, 8.802, 14.425], [7.932, 5.757, 21.008], [8.919, 7.73, 18.51], [0.099, 1.239, 16.757], [8.993, 0.699, 19.119], [1.495, -0.007, 14.294], [7.205, 1.932, 12.805], [3.797, 1.372, 12.899], [1.706, 2.14, 17.851], [9.539, 8.259, 11.661]]}, "run_times": ["melt and quench of 2 cells with the learned potential PET-MAD, 64 runs (164 atoms): 2,146 to 8,077 s each on 4 vCPUs (AMD EPYC, Intel Xeon).", "r²SCAN relaxation, 128 runs (164 atoms): 296 to 2,464 s each on 16 vCPUs (AMD EPYC, Intel Xeon).", "HSE06 single point, 4 runs (164 atoms): 992 to 1,272 s each on 16 vCPUs (Intel Xeon)."]}